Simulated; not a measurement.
{"formula": "SrPbTe2", "space_group": "P4/mmm", "property": "refractive index and optical absorption", "method": {"name": "r²SCAN+rVV10 by independent particles, moved to HSE06's gap, without excitons, local fields, phonons or spin–orbit coupling", "program": "dft", "known_error": "In our test on PbTe, whose gap spin–orbit coupling nearly closes, this method falsely made it a solar cell of 28% efficiency."}, "notes": ["The onsets share the error of HSE06's gap. In our tests on 56 compounds of Tl, Pb or Bi, HSE06 without spin–orbit coupling missed the measured gap by 0.5 eV on average, and was usually too wide.", "The remaining notes are on the crystal's structure and ground state.", "Without spin–orbit coupling, the gap in r²SCAN+rVV10 of a compound of Pb, Bi or Po can be far wider than the real one, as it is in PbTe and Bi₂Te₃.", "With spin–orbit coupling a gap in r²SCAN+rVV10 is usually too narrow, so it needn't be nearer the real one than the gap without."], "caution": "Some of these results are doubtful; see the notes after them.", "structure": {"cell": {"a": 4.653, "c": 6.588}, "sites": [["Sr", "1a", 0, 0, 0], ["Pb", "1d", 0.5, 0.5, 0.5], ["Te", "1b", 0, 0, 0.5], ["Te", "1c", 0.5, 0.5, 0]], "relaxed_in": "r²SCAN+rVV10", "starting_structure": "a calculated one from the Open Quantum Materials Database"}, "values": {"refractive_index_at_long_wavelengths": 3.46, "electronic_permittivity": 12.0, "refractive_index_at_589_nm": 5.69, "refractive_index_at_589_nm_by_polarisation": {"across c": 5.78, "along c": 5.52}, "birefringence_at_long_wavelengths": 0.106, "birefringence_at_589_nm": 0.268, "abbe_number": null, "onset_of_direct_absorption_at_1_per_μm_eV": 1.68, "onset_above_band_gap_eV": 0.14, "onset_of_direct_absorption_at_10_per_μm_eV": 1.97, "direct_absorption_at_589_nm_per_μm": 22, "efficiency_of_an_ideal_solar_cell_0.5_μm_thick_by_direct_absorption_percent": 27.3}, "ground_state": {"method": "r²SCAN+rVV10", "program": "dft", "energy_above_hull_meV_per_atom": 8, "magnetic_order": "none"}, "notes_on_the_results": {"notes": ["Spin–orbit coupling takes much of HSE06's gap, so this spectrum, which lacks it, may be far from the real one.", "Every transition is moved up by 0.14 eV, which makes the least direct gap 1.54 eV, as in HSE06. That is also its band gap.", "The transition across r²SCAN+rVV10's least direct gap, at R, is allowed: its Kane energy 2|p|²/m is 1.82 eV, as a mean over polarisations (2.7 across c and 0.00 along c). Another strong transition lies only 0.13 eV higher, and isn't counted.", "The polarisations' onsets lie close together: their spread, from where one reaches 1 per μm to where all do, is 0.08 eV.", "Up to 9 eV, the mean ε₂, smoothed by 0.1 eV, has peaks of 33 at 2.4 eV and 7.6 at 5.2 eV.", "Light of 589 nm lies above the direct gap, so the index there is the real part of a complex one, which we haven't tested and which can change fast with the wavelength. The mean index doesn't rise from 656 nm to 486, where it is 4.99 and 4.16, so it has no Abbe number.", "Sunlight (AM1.5G) offers 27.6 mA/cm² above the band gap of 1.54 eV, of which a film 500 nm thick on a mirror, with no reflection at its front, absorbs 23.9. With only the radiative loss of a perfect absorber with that gap, a film's efficiency would be 27.3%.", "Spin–orbit coupling, which is left out, narrows the least direct gap by 1.02 eV, and may move the onsets by as much. A solar cell's efficiency could be far from this one."]}, "run_times": {"this_property": ["HSE06 single point with band energies (4 atoms, 108 k-points, bands at 5 k-points): 11 s on 16 vCPUs (Intel Xeon).", "r²SCAN+rVV10 single point with independent-particle optics (4 atoms, 108 k-points, 58 bands, k·p interpolation between the k-points): 23 s on 4 vCPUs (AMD EPYC).", "r²SCAN+rVV10 single point with independent-particle optics (4 atoms, 108 k-points, 1 k-point for the optics, 13 empty bands): 8 s on 4 vCPUs (AMD EPYC).", "Together these used 5.0 vCPU-minutes."]}}